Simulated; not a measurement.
{"formula": "NdCo2Ge2", "space_group": "I4/mmm", "property": "orbital make-up of the electronic states", "method": {"name": "r²SCAN, with Löwdin's projections of the states", "program": "our DFT code", "known_error": "In our tests on 61 crystals, our DFT code and VASP agreed within 0.05 eV on a centre and 1 point on a share nine times in ten, but another choice of orbitals often changes a share by 10 to 60% of itself, and typically moves a centre by 0.1 eV, or by 0.3 for an early metal's d and 0.7 for a metal's p."}, "notes": ["Our DFT code projects the states on free atoms' orbitals, made orthogonal by Löwdin's method, and our own script averages over energy, so counts and shares are approximate.", "A shell's centre is the mean energy of the middle 80% of its filled states, over all its element's atoms, and its marks are the means around their 10% and 90% points. Its count includes its share of the bonds, so a formally empty shell has one too.", "Energies are from the Fermi level, and states are counted down to −12 eV, or −17 for Nd 5d, Ge 4s and Ge 4p. A shell may have gaps between its marks, so its centre is a mean and needn't be a level. Weight in a distant band can pull a mark far out, and the centre too.", "Densities of states are of both spins, and are converged to about 5%, except beside narrow peaks and in dips. Those at the Fermi level are averaged over about 0.1 eV, so beside a steep edge they take in its tail.", "The rest of the states lies in shells that aren't named, such as most elements' outer s, or in no orbital, as between the atoms. Most metals' empty p shells aren't projected on, so their neighbours' counts and shares take in part of that weight.", "The d shell of Nd is wide enough to take in part of the neighbours' states, so its weight in the filled states and at the Fermi level can be too high.", "The remaining notes are on the crystal's structure and ground state.", "Nd is calculated as trivalent, with its 4f electrons held in the core, so their moment and levels are left out. Its PAW file is pslibrary's, regenerated with an added f projector that was set by agreement with VASP.", "r²SCAN can give a metal moments that are too large, or that the real one lacks, and can choose the wrong order."], "caution": "The crystal's structure or ground state is in some doubt; see the notes after the results.", "structure": {"cell": {"a": 4.087, "c": 9.97}, "sites": [["Nd", "2a", 0, 0, 0], ["Co", "4d", 0, 0.5, 0.25], ["Ge", "4e", 0, 0, 0.3656]], "relaxed_in": "r²SCAN", "starting_structure": "a calculated one from the Materials Project"}, "values": {"filled_shells": {"Nd 5d": {"electrons_per_atom": 2.3, "centre_eV": -2.64, "lower_mark_eV": -8.0, "upper_mark_eV": -0.4}, "Co 3d": {"electrons_per_atom": 7.9, "centre_eV": -1.93, "lower_mark_eV": -3.6, "upper_mark_eV": -0.6}, "Ge 4s": {"electrons_per_atom": 1.4, "centre_eV": -9.21, "lower_mark_eV": -10.6, "upper_mark_eV": -5.4}, "Ge 4p": {"electrons_per_atom": 3.0, "centre_eV": -3.33, "lower_mark_eV": -5.7, "upper_mark_eV": -1.2}}, "states_at_the_fermi_level_per_eV_per_atom": 0.54, "mean_states_per_eV_per_atom_in_ranges_from_the_fermi_level": {"−1.5 to 0 eV": 1.12, "−0.3 to 0 eV": 0.65, "0 to 0.3 eV": 0.47, "0 to 1.5 eV": 0.55}, "shares_at_the_fermi_level_percent": {"Co 3d": 55, "Nd 5d": 21, "Ge 4p": 16, "Ge 4s": 2, "the rest": 6}, "states_at_the_fermi_level_per_eV_per_atom_of_its_element": {"Nd 5d": 0.57, "Co 3d": 0.75, "Ge 4s": 0.027, "Ge 4p": 0.22}}, "ground_state": {"method": "r²SCAN", "program": "our DFT code", "energy_above_hull_meV_per_atom": 0, "magnetic_order_without_4f_moments": "antiferromagnetic"}, "notes_on_the_results": {"notes": ["Within 1.5 eV of the Fermi level the density of states, per eV and atom and averaged over about 0.1 eV, is highest (1.80) at −1.25 eV. It stays above half of that from −1.88 to −0.73 eV, which reaches beyond those 1.5 eV. Within 1.5 eV of the Fermi level it is lowest (0.36) at the upper end of that range.", "The remaining notes are on the crystal's structure and ground state.", "In its magnetic order, a distortion strains the crystal by up to 1.1%, which is averaged out in the structure that is given."]}, "run_times": {"this_property": ["Our DFT code, r²SCAN single point with density of states (10 atoms, 294 k-points, 1,859-point k-mesh for the density of states, spin-polarised): 67 s on 16 vCPUs (AMD EPYC)."]}}